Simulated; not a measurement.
{"formula": "Ba2MnScSe5", "space_group": "Cmc2_1", "property": "relaxed structure and formation energy", "method": {"name": "r²SCAN+rVV10", "program": "dft"}, "notes": ["A learned potential took the relaxation's first steps, and DFT finished it. No distortion of lower symmetry was looked for, except any that an order of spins or orbitals brings, so the crystal may be unstable against one.", "The hull is built from a list of measured and predicted phases of these elements, in the same method. Most of those were relaxed by a learned potential and then loosely by DFT, which in a few left the potential's cell as it was.", "In our tests the cohesive energies of 22 transition metals missed by 0.4 eV per atom on average, and a compound carries its elements' errors in proportion.", "The states at the Fermi level are averaged over about 0.1 eV.", "A label such as Ba1 counts that element's sites, in the structure's order.", "Our list of phases has no other structure of this formula, so none was compared.", "Without a U, r²SCAN+rVV10 can turn an insulating sulfide or selenide with moments into a metal, as r²SCAN did GaV₄S₈ in our tests, though most such metals had no gap in HSE06 either.", "r²SCAN+rVV10 can give a metal moments that are too large, or that the real one lacks, and can choose the wrong order."], "structure": {"cell": {"a": 4.166, "b": 18.368, "c": 13.061}, "sites": [["Ba", "4a", 0, 0.129, 0], ["Ba", "4a", 0, 0.1235, 0.3662], ["Mn", "4a", 0, 0.4414, 0.1122], ["Sc", "4a", 0, 0.2027, 0.7006], ["Se", "4a", 0, 0.0451, 0.7104], ["Se", "4a", 0, 0.2999, 0.3339], ["Se", "4a", 0, 0.312, 0.0559], ["Se", "4a", 0, 0.3434, 0.6841], ["Se", "4a", 0, 0.4994, 0.9487]], "relaxed_in": "r²SCAN+rVV10", "before_relaxation": {"source": "a calculated one from the Alexandria database", "space_group": "Cmc2_1", "cell": {"a": 4.208, "b": 18.689, "c": 13.229}, "sites": [["Ba", "4a", 0, 0.126, 0], ["Ba", "4a", 0, 0.1265, 0.3648], ["Mn", "4a", 0, 0.4369, 0.107], ["Sc", "4a", 0, 0.2017, 0.7004], ["Se", "4a", 0, 0.0472, 0.7005], ["Se", "4a", 0, 0.3019, 0.333], ["Se", "4a", 0, 0.3105, 0.0558], ["Se", "4a", 0, 0.3409, 0.6828], ["Se", "4a", 0, 0.4963, 0.9478]]}}, "values": {"formation_energy_eV_per_atom": -1.817, "energy_above_hull_meV_per_atom": 48, "cohesive_energy_eV_per_atom": 4.67, "band_gap_eV": 0.0, "states_at_fermi_level_per_eV_per_atom": 0.27, "unenhanced_sommerfeld_coefficient_mJ_per_K2_per_mol_of_atoms": 0.64, "density_g_per_cm3": 5.11, "volume_Å3_per_atom": 27.76, "magnetic_order": "ferromagnetic", "kind_of_order_is_decided_in_this_method": true, "net_moment_μB_per_formula_unit": 4.0, "dimensions_of_bonding": 3, "is_polar": true, "nearest_neighbours_Å": {"Mn–Se": 2.39, "Sc–Se": 2.59, "Ba–Se": 3.22}, "neighbours": {"Ba1": "7 Se at 3.22 to 3.44 Å [1 more Se at 4.08 Å]", "Ba2": "8 Se at 3.22 to 3.71 Å", "Mn": "4 Se (1 at 2.39, 2 at 2.46 and 1 at 2.49 Å) [MnSe₄ tetrahedron, angles 99 to 116°]", "Sc": "6 Se at 2.59 to 2.90 Å [ScSe₆ octahedron, uneven bonds, angles 82 to 100°]", "Se1": "2 Mn at 2.46 Å (116° apart), 1 Sc at 2.90 Å and 1 Ba at 3.71 Å", "Se2": "2 Sc at 2.72 Å (100° apart) and 3 Ba (1 at 3.27 and 2 at 3.28 Å)", "Se3": "1 Mn at 2.49 Å, 2 Sc at 2.82 Å and 3 Ba (1 at 3.44 and 2 at 3.45 Å)", "Se4": "1 Sc at 2.59 Å and 4 Ba at 3.22 Å", "Se5": "1 Mn at 2.39 Å and 4 Ba (2 at 3.23 and 2 at 3.26 Å)"}, "shortest_distances_of_other_pairs_Å": {"Mn–Sc": 3.56}, "lowest_mixture_of_other_formulas": [{"formula": "Ba2MnSe3", "space_group": "Pnma", "share_of_atoms": 0.467, "formation_energy_eV_per_atom": -1.942, "structure_is_from": "the Materials Project"}, {"formula": "BaSc2Se4", "space_group": "Pnma", "share_of_atoms": 0.389, "formation_energy_eV_per_atom": -2.143, "structure_is_by_analogy": true}, {"formula": "MnSe2", "space_group": "P-3m1", "share_of_atoms": 0.1, "formation_energy_eV_per_atom": -0.685, "structure_is_by_analogy": true}, {"formula": "BaSe3", "space_group": "P-42_1m", "share_of_atoms": 0.044, "formation_energy_eV_per_atom": -1.266, "structure_is_from": "the Materials Project"}], "energy_above_that_mixture_meV_per_atom": 48}, "notes_on_the_results": {"notes": ["Through its 7 Se, Ba1 shares faces with 2 Ba, edges with 4 Ba and 3 Sc, and corners with 4 Ba, 3 Mn and 2 Sc. Through its 8 Se, Ba2 shares faces with 2 Ba, edges with 4 Ba, 2 Mn and 3 Sc, and corners with 4 Ba, 2 Mn and 3 Sc. Through its 4 Se, Mn shares edges with 2 Ba and 2 Sc, and corners with 5 Ba and 2 Mn (Mn–Se–Mn 116°). Through its 6 Se, Sc shares edges with 6 Ba, 2 Mn and 2 Sc, and corners with 5 Ba.", "The formation energy is relative to bcc Ba, antiferromagnetic δ-Mn (lower in r²SCAN+rVV10 than its usual form), hcp Sc (ferromagnetic in r²SCAN+rVV10, unlike the real metal; the moments lower that metal by about 40 meV per Sc atom) and trigonal Se.", "The MnSe₂ in the mixture lies 50 meV per atom below a measured form, which is in space group Pa-3 (COD 1010097).", "Its electrons could fill whole bands, but these overlap the next by at least 0.70 eV."], "on_the_method": {"known_error": "On compounds with a large volume per atom in our tests, it missed measured formation enthalpies by 0.06 eV per atom and volumes by 1.7% on average. Its competing phases and elements may have used any of our builds. Put on one zero, their energies agreed within 0.13 meV per atom in nine of ten, but about one magnetic run in fifty ended in another state."}}, "run_times": {"relaxation_and_ground_state": ["The learned potential PET-OMat, first guess at the structure, which DFT may not use (18 atoms): 10 s on 4 vCPUs (AMD EPYC).", "r²SCAN+rVV10 single point (18 atoms, 20 k-points, spin-polarised): 44 s on 4 vCPUs (AMD EPYC).", "r²SCAN+rVV10 single point, 16 runs (spin-polarised): from 22 s (18 atoms, 120 k-points, light settings) to 2.5 min (36 atoms, 90 k-points, light settings) on 16 vCPUs, summing to 19 min.", "r²SCAN+rVV10 relaxation (18 atoms, 80 k-points, spin-polarised, 6 steps): 60 s on 16 vCPUs (AMD EPYC).", "r²SCAN+rVV10 single point with band energies, 2 runs (18 atoms, 192 k-points, spin-polarised): 69 s (bands at 16 k-points) and 1.9 min (bands at 98 k-points) on 16 vCPUs (AMD EPYC).", "Together these used 6.2 vCPU-hours."]}}